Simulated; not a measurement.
{"subject": "Diffusion of one Co adatom on Ru(0001) with Pb in a quarter of its top layer", "series": ["Adatoms on Ru(0001) with Pb in a quarter of its top layer, in which the adatom changes", "Co adatoms on Ru(0001), with a solute in a quarter of its top layer, in which the solute changes"], "method": {"PBEsol": "Plane-wave PAW in the DFT code, with a cutoff of 420 eV (the middle of a smooth one), 3 × 3 k-points centred on Γ, Gaussian smearing of 0.15 eV extrapolated to zero, and a dipole correction. Spin is collinear, with a free moment. Each site and saddle is converged to 0.03 eV/Å on DFT's own forces, and each saddle's DFT curvature along its path is negative or nearly zero, unless a doubt says otherwise. Forces had an SCF tolerance of 1e-6 eV an atom, which is looser than the default. Each energy had the default, and the program's search for lower electronic states. In a magnetic slab that search keeps the order of the slab's moments.", "r²SCAN+rVV10": "Converged in the same way at its own lattice constant (+0.2%), with a cutoff of 510 eV. PBEsol's points didn't give its barriers, so it had a search of its own, from those paths.", "RPBE": "Converged in the same way at its own lattice constant (+1.6%), with a cutoff of 420 eV. Its points began at PBEsol's, and it had no search of its own for other sites or paths.", "search": "The learned potential PET-OMat-S v1.0.0, corrected to this case's 49 PBEsol points, proposed the structures. From 13 unlike places it found 2 sites and traced 2 paths between sites, and 5 exchanges with one surface atom, of which DFT followed the lowest if it came within about 0.6 eV of the hops. Every energy here is DFT's, but which sites a saddle joins, and the stability of each point in other directions, rest on that corrected potential.", "left_out": "The energies have no zero-point or thermal part, and no spin–orbit coupling. The cell is neutral, and the surface has no defects but those named."}, "known_errors": ["No measurement on a strained, capped, alloyed or partly covered metal was compared. Against 87 measured barriers on flat faces, mostly of metals, r²SCAN+rVV10's median error is 26% (0.08 eV), more often too high than too low, which misses our mark of 20%. Between cases that share an adatom or a substrate and differ by over 0.1 eV, it has the right order in 169 of 186 pairs, with a mean error of 47% of the mean difference. The measurements have errors too, and those of different laboratories sometimes differ severalfold. On the 67 that all three have, the median errors are 25% in r²SCAN+rVV10, 26% in PBEsol and 19% in RPBE.", "Against 26 measured adsorption energies of metal atoms, nearly all on metals, r²SCAN+rVV10's median error is 26% (0.53 eV; always guessing the measured median gives 15%), and it binds too strongly in 21. That misses our mark of 10%.", "A harder search from other starts, begun on another potential, was made for 24 random cases of this sort. It changed none of 31 barriers by over 0.03 eV, and 2 more had a value in only one of the searches. Rearranged structures are only met by chance, and it met one over 0.1 eV below the usual search's lowest in 1 of those cases. In one its lowest site was 1.6 eV (20%) higher.", "In 15 random cases on flat metals, two more layers with a finer k-mesh and more vacuum changed barriers by a mean of 0.01 eV (2% of their mean size) and at most 0.03 eV, and adsorption energies by a mean of 0.04 eV (1% or less of their mean size) and at most 0.14 eV. In 1 case the larger cell gave no barrier. In one more the two cells' lowest sites were unlike structures, 2.8 eV apart.", "In 11 random cases on flat metals, a wider cell changed barriers by a mean of 0.01 eV (3% of their mean size) and at most 0.07 eV, and adsorption energies by a mean of 0.04 eV (1% of their mean size) and at most 0.11 eV. In one more the two cells' lowest sites were unlike structures, 1.1 eV apart."], "meanings": "An adsorption energy is from the clean slab and the free atom, and is negative where the atom binds. A barrier for hopping is the highest saddle on the lowest route that was found from the adatom's lowest site to a copy of it, less that site's energy. A structure counts as rearranged, and not as a site, if an atom of the slab has left its place, or if the adatom lies over 2 Å below where it would touch the slab from above (by covalent radii). In an exchange the adatom takes a surface atom's place, and that atom becomes the adatom. Its barrier also counts from the lowest site.", "doubts": ["Some of these results are doubtful; see the notes after them."], "energies_eV": {"barrier for hopping, in the easiest direction": {"PBEsol": 1.02, "r²SCAN+rVV10": 0.733, "RPBE": 0.904}, "barrier for exchange with a surface atom": {"PBEsol": 1.148, "r²SCAN+rVV10": 1.07, "RPBE": 0.98}, "adsorption energy": {"PBEsol": -4.475, "r²SCAN+rVV10": -3.55, "RPBE": -3.25}, "energy after an exchange, from the adatom's lowest site": {"PBEsol": -2.009}, "adsorption energy in the rearranged structure": {"PBEsol": -6.484}}, "agreement_between_methods": ["The barrier for hopping spans 0.287 eV among these 3 methods, or 32% of their mean size.", "The adsorption energy spans 1.225 eV among these 3 methods, or 33% of their mean size.", "Of the easiest hop and exchange, the easiest hop is lower in PBEsol, r²SCAN+rVV10 and RPBE.", "They agree on the sign of each energy that more than one of them gives."], "rates_per_second": {"about": "At 25, 100, 250 and 400 °C, for crossing one copy of that saddle from the site that its barrier counts from, by transition-state theory with no tunnelling or recrossing. Every method takes PBEsol's prefactors, which treat the adatom alone, on a held slab, as a quantum harmonic oscillator. The prefactors haven't been checked against measurements, and an error of 0.1 eV in a barrier changes a rate 49-fold at 25 °C and 5.6-fold at 400 °C.", "hopping, in the easiest direction": {"prefactor": "7.8e12, 7.7e12, 7.7e12, 7.7e12 (from vibrations of 4.0, 4.0 and 6.3 THz at the site, and 1.8 and 7.2 THz across the saddle)", "PBEsol": "4.5e-5, 1.3e-1, 1.1e3, 1.8e5", "r²SCAN+rVV10": "3.2e0, 9.7e2, 6.7e5, 2.5e7", "RPBE": "4.1e-3, 4.8e0, 1.5e4, 1.3e6", "fastest_over_slowest": "7.1e4, 7.5e3, 5.8e2, 1.4e2"}, "exchange with a surface atom": {"prefactor": "7.8e12, 7.7e12, 7.7e12, 7.7e12 (assumed to be that for hopping in the easiest direction, so these rates may be tenfold off or more)", "PBEsol": "3.1e-7, 2.4e-3, 6.7e1, 1.9e4", "r²SCAN+rVV10": "6.4e-6, 2.7e-2, 3.8e2, 7.5e4", "RPBE": "2.1e-4, 4.5e-1, 2.8e3, 3.5e5", "fastest_over_slowest": "6.9e2, 1.9e2, 42, 18"}}, "routes_in_PBEsol": {"barrier for hopping, in the easiest direction": "Routes of this height span the whole plane. On the corrected potential one of them has 2 moves, of 3.1 and 3.1 Å, and advances by (2.7, -4.7) Å.", "barrier for exchange with a surface atom": "On the corrected potential the Pb atom that is pushed out ends 3.9 Å from where the adatom was."}, "sites_and_saddles_in_PBEsol": {"lowest site": {"place": "an hcp hollow (above an atom of the second layer)", "nearest_neighbours_A": "3 Ru at 2.32", "height_over_the_clean_slab's_outermost_atom_A": 0.71, "most_displaced_atom_of_the_slab": "Pb, by 0.20 Å", "adatom's_Bader_charge_e": 0.02, "adatom's_Hirshfeld_moment_muB": 1.54, "cell's_moment_muB": 2.05, "change_in_the_work_function_eV": -0.17, "atoms_around_the_adatom_A": "Co 0.00 0.00 0.00; Ru -0.02 1.68 -1.59; Ru 1.45 -0.86 -1.59; Ru -1.47 -0.85 -1.59; Pb 2.69 1.56 -0.53; Pb -0.03 -3.16 -0.58; Pb -2.75 1.55 -0.58; Ru -0.01 -0.01 -3.63"}, "saddle of the hop": {"energy_over_the_lowest_site_eV": 1.02, "place": "the site atop an atom", "nearest_neighbours_A": "1 Ru at 2.16", "height_over_the_clean_slab's_outermost_atom_A": 1.09, "most_displaced_atom_of_the_slab": "Pb, by 0.30 Å", "adatom's_Bader_charge_e": 0.08, "adatom's_Hirshfeld_moment_muB": 1.5, "cell's_moment_muB": 1.44, "change_in_the_work_function_eV": -0.21, "adatom's_rough_share_of_the_motion_along_the_path": 0.96, "atoms_around_the_adatom_A": "Co 0.00 0.00 0.00; Ru -0.12 0.03 -2.15; Pb 2.61 -0.16 -0.85; Pb -2.80 -0.16 -0.88; Ru 1.30 2.21 -1.93; Ru 1.17 -2.38 -1.95; Ru -1.54 2.23 -1.94; Ru -1.41 -2.39 -1.96"}, "saddle of the exchange": {"energy_over_the_lowest_site_eV": 1.148, "nearest_neighbours_A": "2 Ru at 2.25, 1 Pb at 2.47", "height_over_the_clean_slab's_outermost_atom_A": 0.37, "most_displaced_atom_of_the_slab": "Pb, by 1.50 Å, with its neighbours 1 Co at 2.47, 2 Ru at 2.71 Å", "adatom's_Bader_charge_e": 0.04, "adatom's_Hirshfeld_moment_muB": 1.33, "cell's_moment_muB": 1.8, "change_in_the_work_function_eV": -0.05, "adatom's_rough_share_of_the_motion_along_the_path": 0.79, "atoms_around_the_adatom_A": "Co 0.00 0.00 0.00; Ru 1.69 -0.74 -1.28; Ru 0.20 1.84 -1.28; Pb -2.08 -1.20 0.61; Ru -2.41 1.43 -1.24; Ru 0.03 -2.81 -1.24; Ru 0.14 0.08 -3.28; Ru 2.87 1.66 -1.26; Ru -2.50 0.07 -3.32; Ru -1.19 -2.20 -3.32; Ru -2.56 -3.06 -1.30; Ru -3.93 -0.69 -1.30"}, "end of the exchange": {"energy_over_the_lowest_site_eV": -2.009, "nearest_neighbours_A": "1 Ru at 2.47, 2 Ru at 2.49, 1 Pb at 2.54, 2 Ru at 2.56, 2 Ru at 2.58, 2 Ru at 2.61", "height_over_the_clean_slab's_outermost_atom_A": -1.04, "most_displaced_atom_of_the_slab": "Pb, by 1.66 Å, with its neighbours 1 Co at 2.54, 1 Ru at 2.89, 1 Ru at 2.92 Å", "adatom's_Bader_charge_e": -0.04, "adatom's_Hirshfeld_moment_muB": 0.0, "change_in_the_work_function_eV": -0.02, "atoms_around_the_adatom_A": "Co 0.00 0.00 0.00; Ru 1.32 0.76 -1.95; Ru -0.03 -1.56 -1.94; Ru -1.37 0.76 -1.94; Pb -0.81 -0.41 2.38; Ru 2.56 -0.02 0.14; Ru 1.26 2.23 0.14; Ru 1.27 -2.24 0.15; Ru -1.30 2.22 0.16; Ru -1.32 -2.24 0.16; Ru -2.61 -0.02 0.16; Ru 2.67 -1.57 -1.91; Ru -0.03 3.10 -1.91; Ru -2.72 -1.57 -1.92; Ru -0.03 -0.01 -4.02"}, "other site 1": {"energy_over_the_lowest_site_eV": 0.246, "place": "an fcc hollow (above no atom of the second layer)", "nearest_neighbours_A": "2 Ru at 2.34, 1 Ru at 2.41", "height_over_the_clean_slab's_outermost_atom_A": 0.84, "most_displaced_atom_of_the_slab": "Pb, by 0.18 Å", "adatom's_Bader_charge_e": 0.03, "adatom's_Hirshfeld_moment_muB": 1.76, "cell's_moment_muB": 2.38, "change_in_the_work_function_eV": -0.17, "atoms_around_the_adatom_A": "Co 0.00 0.00 0.00; Ru 0.15 -1.63 -1.66; Ru -1.34 0.95 -1.66; Ru 1.47 0.85 -1.70; Pb -2.55 -1.47 -0.66; Pb 2.87 -1.46 -0.75; Pb 0.17 3.22 -0.75; Ru -1.28 -0.74 -3.77; Ru 1.44 -0.75 -3.79; Ru 0.07 1.62 -3.79"}}, "in_the_other_searches": {"r²SCAN+rVV10": {"lowest site": {"place": "an fcc hollow (above no atom of the second layer)", "nearest_neighbours_A": "3 Ru at 2.50", "size_of_the_adatom's_moment_muB": 2.17}, "saddle of the easiest hop": {"place": "the site atop an atom", "nearest_neighbours_A": "1 Ru at 2.30", "size_of_the_adatom's_moment_muB": 2.11}}}, "clean_surface": {"work_function_eV": {"PBEsol": 4.3, "r²SCAN+rVV10": 4.32, "RPBE": 4.0}, "largest_Hirshfeld_moment_of_an_atom_muB": {"PBEsol": 0.0, "r²SCAN+rVV10": 0.68, "RPBE": 0.0}}, "free_atom": {"moment_muB": {"PBEsol": 3.0, "r²SCAN+rVV10": 3.0, "RPBE": 3.0}}, "notes_on_the_results": {"doubts": ["PBEsol converged on a lower minimum than the one given, which the search's last paths don't include, so it may have missed a lower site.", "The search met a structure in which the atom has gone beneath the surface, or displaced or reacted with its atoms, and which is 2.01 eV lower in PBEsol and 1.52 eV lower in r²SCAN+rVV10. So any barriers are those of a metastable adatom. In PBEsol that structure is the exchange's end.", "The separate search in r²SCAN+rVV10 gave a lower barrier for hopping in the easiest direction. Its saddle isn't quite PBEsol's, so the difference may be a missed path's, and not the functional's.", "The clean slab is magnetic in r²SCAN+rVV10 (up to 0.68 μB on an atom), but not in PBEsol and RPBE. That magnetism may be an error of the functional, which its values then carry."]}, "run_times": ["r²SCAN+rVV10 relaxation of a bulk metal in the DFT code (2 atoms): 12 s on 8 vCPUs (AMD EPYC).", "r²SCAN+rVV10 relaxation of a clean slab (64 atoms): 846 s on 16 vCPUs (AMD EPYC).", "PBEsol relaxation of a bulk metal in the DFT code (2 atoms): 8 s on 8 vCPUs (AMD EPYC).", "PBEsol relaxation of a clean slab, 2 runs (64 atoms): 38 to 905 s each on 16 vCPUs (AMD EPYC, Intel Xeon).", "search for sites and paths on the learned potential PET-OMat-S v1.0.0 (65 atoms): 214 s on 8 vCPUs (AMD EPYC).", "PBEsol single points that steer the search in the DFT code, 10 runs (65 atoms): 79 to 467 s each on 16 vCPUs (AMD EPYC, AMD EPYC 9755, Intel Xeon).", "search for sites and paths on the learned potential PET-OMat-S v1.0.0, corrected to the DFT points so far, 7 runs (65 atoms): 224 to 522 s each on 8 vCPUs (AMD EPYC, Intel Xeon).", "PBEsol points that settle a minimum, and its search for lower states, in the DFT code, 5 runs (65 atoms): 257 to 798 s each on 16 vCPUs (AMD EPYC, Intel Xeon).", "PBEsol points that settle a saddle, and its search for lower states, in the DFT code, 4 runs (65 atoms): 289 to 1,524 s each on 16 vCPUs (AMD EPYC, Intel Xeon).", "PBEsol single point of a clean slab, with the search for lower states, in the DFT code (64 atoms): 310 s on 16 vCPUs (AMD EPYC).", "PBEsol states of a free atom in the DFT code (1 atoms): 26 s on 8 vCPUs (AMD EPYC).", "PBEsol single points for the adatom's vibrations in the DFT code, 2 runs (65 atoms): 370 to 412 s each on 16 vCPUs (Intel Xeon).", "r²SCAN+rVV10 single point of a clean slab, with the search for lower states, in the DFT code (64 atoms): 684 s on 16 vCPUs (AMD EPYC 9755).", "r²SCAN+rVV10 states of a free atom in the DFT code (1 atoms): 152 s on 8 vCPUs (AMD EPYC).", "r²SCAN+rVV10 points that settle a saddle, and its search for lower states, in the DFT code, 3 runs (65 atoms): 1,626 to 2,509 s each on 16 vCPUs (Intel Xeon).", "r²SCAN+rVV10 points that settle a minimum, and its search for lower states, in the DFT code, 3 runs (65 atoms): 831 to 4,633 s each on 16 vCPUs (Intel Xeon).", "r²SCAN+rVV10 single points that steer the search in the DFT code, 4 runs (65 atoms): 424 to 988 s each on 16 vCPUs (AMD EPYC).", "RPBE relaxation of a bulk metal in the DFT code (2 atoms): 8 s on 8 vCPUs (AMD EPYC).", "RPBE relaxation of a clean slab, 2 runs (64 atoms): 53 to 246 s each on 16 vCPUs (AMD EPYC).", "RPBE single point of a clean slab, with the search for lower states, in the DFT code (64 atoms): 324 s on 16 vCPUs (Intel Xeon).", "RPBE states of a free atom in the DFT code (1 atoms): 30 s on 8 vCPUs (AMD EPYC).", "RPBE points that settle a saddle, and its search for lower states, in the DFT code, 3 runs (65 atoms): 466 to 589 s each on 16 vCPUs (Intel Xeon).", "RPBE points that settle a minimum, and its search for lower states, in the DFT code, 2 runs (65 atoms): 295 to 301 s each on 16 vCPUs (AMD EPYC, Intel Xeon)."]}